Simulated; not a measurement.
{"formula": "SrAlSiH", "space_group": "P3m1", "property": "orbital make-up of the electronic states", "method": {"name": "r²SCAN, with Löwdin's projections of the states", "program": "our DFT code", "known_error": "In our tests on 61 crystals, our DFT code and VASP agreed within 0.05 eV on a centre and 1 point on a share nine times in ten, but another choice of orbitals often changes a share by 10 to 60% of itself, and typically moves a centre by 0.1 eV, or by 0.3 for an early metal's d and 0.7 for a metal's p."}, "notes": ["Our DFT code projects the states on free atoms' orbitals, made orthogonal by Löwdin's method, and our own script averages over energy, so counts and shares are approximate.", "A shell's centre is the mean energy of the middle 80% of its filled states, over all its element's atoms, and its marks are the means around their 10% and 90% points. Its count includes its share of the bonds, so a formally empty shell has one too.", "Energies are from the valence-band top, and states are counted down to −12 eV, or −17 for Al 3p and Si 3p. A shell may have gaps between its marks, so its centre is a mean and needn't be a level. Weight in a distant band can pull a mark far out, and the centre too.", "The shares of the highest filled and the lowest empty state are means over any states that are degenerate with them. Those within 0.3 eV can differ, since a flatter band nearby can outweigh that state.", "The rest of the states lies in shells that aren't named, such as most elements' outer s, or in no orbital, as between the atoms. Most metals' empty p shells aren't projected on, so their neighbours' counts and shares take in part of that weight.", "The empty d shell of Sr is projected on for the shares, and not for the counts.", "The d shell of Sr is wide enough to take in part of the neighbours' states, so its weight in the filled states can be too high."], "structure": {"cell": {"a": 4.217, "c": 4.973}, "sites": [["Sr", "1a", 0, 0, 0], ["Al", "1b", "1/3", "2/3", 0.459], ["Si", "1c", "2/3", "1/3", 0.5534], ["H", "1b", "1/3", "2/3", 0.1099]], "relaxed_in": "r²SCAN", "starting_structure": "a calculated one from the Materials Project"}, "values": {"filled_shells": {"Al 3p": {"electrons_per_atom": 2.2, "centre_eV": -3.67, "lower_mark_eV": -7.7, "upper_mark_eV": -1.2}, "Si 3p": {"electrons_per_atom": 3.6, "centre_eV": -1.78, "lower_mark_eV": -4.6, "upper_mark_eV": -0.7}, "H 1s": {"electrons_per_atom": 1.3, "centre_eV": -4.65, "lower_mark_eV": -6.7, "upper_mark_eV": -1.2}}, "shares_within_0.3_eV_of_the_valence_band_top_percent": {"Si 3p": 60, "H 1s": 19, "Sr 4d": 9, "Al 3p": 6, "the rest": 7}, "shares_within_0.3_eV_of_the_conduction_band_bottom_percent": {"Sr 4d": 38, "Al 3p": 28, "Si 3p": 8, "H 1s": 1, "the rest": 25}, "shares_of_the_highest_filled_state_percent": {"Si 3p": 57, "H 1s": 31, "Al 3p": 1, "Sr 4d": 1, "the rest": 10}, "shares_of_the_lowest_empty_state_percent": {"Sr 4d": 40, "Al 3p": 30, "Si 3p": 7, "H 1s": 2, "the rest": 21}}, "ground_state": {"method": "r²SCAN", "program": "our DFT code", "energy_above_hull_meV_per_atom": 0, "magnetic_order": "none"}, "notes_on_the_results": {"notes": ["The remaining notes are on the crystal's structure and ground state.", "At its size, the gap in r²SCAN is typically 20 to 40% too narrow, by our tests, and can be under half the real one."]}, "run_times": {"this_property": ["Our DFT code, r²SCAN single point with density of states, 2 runs (4 atoms, 384 k-points, 2,475-point k-mesh for the density of states): 9 to 10 s each on 4 vCPUs (AMD EPYC).", "Of these, the runs added for the analysis of the shells (methods run: r²SCAN) used 40 vCPU-seconds.", "Of these, the runs added for the analysis of the band edges (methods run: r²SCAN) used 36 vCPU-seconds.", "A calculation may also rest on runs that weren't added for it."]}}